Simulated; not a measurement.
{"formula": "SrAlGeF", "space_group": "P4/nmm", "property": "lattice thermal conductivity", "of": {"temperature_K": 600}, "method": {"name": "the phonons' Boltzmann equation with three-phonon, four-phonon and isotope scattering but none by electrons, and wave-like tunnelling between branches, on forces from r²SCAN", "program": "The DFT code, phono3py 4.13 and FourPhonon 1.3, with our own scripts for the force constants", "known_error": "In our test of r²SCAN near 300 K on 44 crystals that are bonded in three dimensions, it lay typically 13% above single crystals' measured values and 50% above polycrystals', and one in ten was off by a factor of 2. None of those was a metal or a magnet, or held hydrogen."}, "notes": ["The crystal is taken as perfectly ordered, and any mixing of its elements on one kind of site, as in a solid solution, would usually lower the conductivity, and greatly if their masses differ widely.", "The conductivity is a mean over directions, for the perfect lattice as it is at 0 K, whether or not that survives to this temperature.", "The force constants were fitted to the forces in 90 randomly displaced supercells, without the long-range forces of Born charges, which need a gap.", "In r²SCAN the crystal has no gap, or one of under 0.1 eV. Heat that electrons carry, which is most of a good metal's, is left out, and so is their scattering of phonons. In our test, InAs, InSb and black phosphorus, whose calculated gaps are under 0.1 eV, came within 13% of their measured conductivities. Cu, TiC and θ-TaN came within 15% of the lattice's part in published calculations that have that scattering, but W was 4 times as high. Al was about 2 to 3.5 times as high as published even without it. TiN, HfN, TaC and NbC, which were checked for their high values, were 4 to 9 times as high as published lattice parts.", "The strongest bonds set the cubic forces' share, which says little of a loosely held atom.", "The carriers' medians are weighted by the heat that each mode carries, and that of the free path needn't be the product of the other two. These medians follow whichever modes still carry the heat, so more scattering can raise them.", "The carriers' speed along a direction is only its part that way, and the figures that name no direction are of the mean.", "Branches are counted from the lowest at each wavevector.", "The phonons' mesh has 1,183 wavevectors, and a listed mode's share of the heat is that of all its equivalent wavevectors together. The modes nearest Γ also stand for the longer waves that the mesh misses, so their shares, and those of the lowest frequencies, depend on the mesh.", "Tunnelling between branches is in the conductivity, and is left out of the shares of the heat and of the medians.", "The heat capacity and the diffusivity too are the vibrations' alone.", "The supercells' electrons are smeared by 0.2 eV, which weakens any anomaly that comes from the Fermi surface.", "Wavevectors q are in the reciprocal axes of the conventional cell."], "caution": "The crystal's structure or ground state is in some doubt; see the notes after the results.", "values": {"conductivity_W_per_m_K": 3.1, "conductivity_by_axis_W_per_m_K": {"a": 3.8, "b": 3.8, "c": 1.6}, "isotopically_pure_conductivity_W_per_m_K": 3.1, "conductivity_in_100_nm_grains_W_per_m_K": 2.5, "conductivity_by_axis_within_one_100_nm_grain_W_per_m_K": {"a": 3.2, "b": 3.2, "c": 1.1}, "frequency_below_which_heat_is_carried_in_100_nm_grains_cm-1": {"50%": 87, "90%": 263}, "percent_of_heat_by_the_lowest_three_branches_in_100_nm_grains": 50, "lattice_thermal_diffusivity_mm2_per_s": 1.5, "isochoric_heat_capacity_MJ_per_m3_K": 2.05, "heat_carriers": {"median_free_path_nm": 6.9, "median_speed_km_per_s": 2.3, "median_lifetime_ps": 3.3, "percent_of_heat_capacity_that_carries_half_the_heat": 3.2}, "heat_carriers_along_the_best_direction": {"median_speed_km_per_s": 1.8, "median_lifetime_ps": 2.8, "percent_of_heat_capacity_that_carries_half_the_heat": 3.0}, "heat_carriers_along_the_worst_direction": {"median_speed_km_per_s": 1.9, "median_lifetime_ps": 12, "percent_of_heat_capacity_that_carries_half_the_heat": 0.22}, "frequency_below_which_heat_is_carried_cm-1": {"50%": 71, "90%": 251}, "percent_of_heat_by_frequency_cm-1": {"0 to 50": 36, "50 to 100": 30, "100 to 150": 17, "150 to 200": 2, "200 to 250": 4, "250 to 300": 7, "over 300": 3}, "percent_of_heat_by_branch": {"1": 19, "2": 18, "3": 21, "4": 4, "5": 5, "6": 5, "7 to 24": 28}, "modes_that_carry_the_most_heat": [{"branch": 3, "at": "q = (1/13, 0, 0)", "equivalent_wavevectors": 4, "frequency_cm-1": 32, "speed_km_per_s": 5.0, "lifetime_ps": 33, "percent_of_heat": 5.0}, {"branch": 3, "at": "q = (0, 0, 1/7)", "equivalent_wavevectors": 2, "frequency_cm-1": 21, "speed_km_per_s": 4.1, "lifetime_ps": 76, "percent_of_heat": 2.9}, {"branch": 1, "at": "q = (1/13, 0, 1/7)", "equivalent_wavevectors": 8, "frequency_cm-1": 21, "speed_km_per_s": 2.5, "lifetime_ps": 41, "percent_of_heat": 2.5}, {"branch": 3, "at": "q = (1/13, 0, 1/7)", "equivalent_wavevectors": 8, "frequency_cm-1": 39, "speed_km_per_s": 4.7, "lifetime_ps": 11, "percent_of_heat": 2.4}, {"branch": 2, "at": "q = (1/13, 1/13, 0)", "equivalent_wavevectors": 4, "frequency_cm-1": 29, "speed_km_per_s": 3.1, "lifetime_ps": 45, "percent_of_heat": 2.2}, {"branch": 1, "at": "q = (1/13, 0, 0)", "equivalent_wavevectors": 4, "frequency_cm-1": 16, "speed_km_per_s": 2.6, "lifetime_ps": 36, "percent_of_heat": 1.5}, {"branch": 3, "at": "q = (1/13, 1/13, 0)", "equivalent_wavevectors": 4, "frequency_cm-1": 41, "speed_km_per_s": 4.5, "lifetime_ps": 14, "percent_of_heat": 1.5}, {"branch": 2, "at": "q = (1/13, 1/13, 1/7)", "equivalent_wavevectors": 8, "frequency_cm-1": 33, "speed_km_per_s": 3.1, "lifetime_ps": 18, "percent_of_heat": 1.5}], "heat_capacity_weighted_anharmonic_linewidth_percent_of_frequency": 3.4, "cubic_forces_at_classical_thermal_displacements_percent_of_harmonic": 28, "four_phonon_percent_of_heat_carrying_phonons_scattering": 15, "tunnelling_percent_of_conductivity": 6}, "structure": {"origin_choice": 2, "cell": {"a": 4.107, "c": 9.396}, "sites": [["Sr", "2c", 0.25, 0.25, 0.3519], ["Al", "2a", 0.75, 0.25, 0], ["Ge", "2c", 0.25, 0.25, 0.8327], ["F", "2b", 0.75, 0.25, 0.5]], "relaxed_in": "r²SCAN", "starting_structure": "a calculated one, made by putting other elements into a structure from the Materials Project or the Crystallography Open Database and relaxing it with the learned potential PET-OMat"}, "ground_state": {"method": "r²SCAN", "program": "dft", "energy_above_hull_meV_per_atom": 0, "magnetic_order": "none"}, "notes_on_the_results": {"notes": ["The conductivity would be 20% higher without four-phonon scattering, and 4% lower in the relaxation-time approximation.", "Our own correction for the longest sound waves, which phono3py's mesh samples poorly, gives 9% of the conductivity.", "The grains' walls are taken to scatter every phonon. The conductivity in grains includes 0.17 W/(m K) of tunnelling, which was calculated again with the walls' scattering added to the modes' widths. The values by axis within one grain include tunnelling.", "Tunnelling isn't calculated again for the mean values without four-phonon scattering and with one isotope of each element, but is held at 0.17 W/(m K).", "By the fitted force constants, the lowest optical mode at Γ is 79 cm⁻¹, moving the atoms mostly perpendicular to c, with 40% of its kinetic energy on Sr, 34% on Ge and 17% on Al; and the lowest mode of the waves that double the cell, at Z, is 47 cm⁻¹, moving the atoms mostly perpendicular to c, with 77% of its kinetic energy on Sr and 15% on F. A mode can be low because its atoms are heavy, so these shares needn't show which atom is held most loosely.", "A separate calculation of its harmonic spectrum, by frozen waves, found no imaginary mode at its own wavevectors.", "The remaining notes are on the crystal's structure and ground state.", "The ground state's bands, in r²SCAN, touch or overlap only slightly, and that functional can close a real gap."]}, "run_times": {"this_property": ["Drawing of randomly displaced supercells: 1 s on 4 vCPUs (AMD EPYC).", "r²SCAN single point, 94 runs: from 11 s (24 atoms, 45 k-points) to 53 s (40 atoms, 4×4×4 k-mesh) on 16 vCPUs (AMD EPYC), summing to 35 min.", "phono3py and FourPhonon, phonon Boltzmann transport with three-phonon scattering and randomly sampled four-phonon processes, after a fit of force constants to given forces (8 atoms, 1,183 three-phonon q-points): 2.3 min on 16 vCPUs (AMD EPYC).", "Together these used 9.8 vCPU-hours."]}}